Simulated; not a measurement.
{"formula": "La5Al5Sn", "space_group": "P-6m2", "property": "optical response and colour of a metal", "method": {"name": "r²SCAN", "program": "dft", "known_error": "In our tests on 21 metals, its reflectance near 633 nm missed the measured one by 4 percentage points in the median, but by 19 to 28 in copper, TiN and AuAl₂, and in an earlier test by 38 in VN."}, "notes": ["The spectrum is that of independent particles, without local fields or spin–orbit coupling. The free electrons' damping isn't calculated, but taken as 0.1 eV. The transitions between bands are smeared by 0.1 eV, and their lifetimes, which would smooth peaks and dips, are left out.", "A reflectance is a flat surface's at normal incidence, and the colour is that of its mirror reflection in daylight. They and ε are means over polarisations. The film is free-standing and has that mean ε, and the sunlight is AM1.5G. The sphere is far smaller than the wavelength, and a value for a range is a mean over photon energy. The dip is the lowest clear local minimum from 390 to 750 nm, and its place is only rough.", "r²SCAN misplaces the f levels of La, so the transitions from or to them are unreliable.", "The lowest plasmon is taken as the first energy at which ε₁ rises through zero with an ε₂ under 2, or under 5 if that zero is sharp. The strongest peak of energy loss can lie far higher. Over 8 eV ε₁ often grazes zero, so the plasmon can be many eV wide, and another zero could have counted. Its energy hasn't been tested against measurement."], "values": {"unscreened_plasma_energy_of_free_electrons_eV": 2.1, "least_unscreened_plasma_energy_over_polarisations_eV": 2.01, "polarisation_of_plasmon_and_onset": "none, as they are those of the mean ε", "lowest_plasmon_eV": 12.48, "interband_onset_eV": null, "reflectance_percent": {"450 nm": 56, "550 nm": 56, "633 nm": 56, "650 nm": 56}, "permittivity_at_633_nm": {"ε1": 0.78, "ε2": 25}, "dip_in_reflectance": {"wavelength_nm": 490, "reflectance_percent": 54}, "interband_ε2": {"0.5 eV": 53, "0.75 eV": 39, "1 eV": 37, "1.25 eV": 35, "1.5 eV": 32, "2 eV": 24, "3 eV": 16, "5 eV": 7.4}, "colour_CIELAB": {"L*": 80, "a*": 1, "b*": 0, "C*": 1}, "sunlight_absorbed_by_an_opaque_piece_percent": 42, "daylight_through_a_10_nm_film_percent": 20, "width_of_hyperbolic_range_eV": 0.0, "absorption_of_a_small_sphere_in_water_um2_per_um3": {"400 to 700 nm": 13, "700 to 1350 nm": 4.3}, "mean_interband_ε2_from_800_to_2500_nm": 38}, "structure": {"cell": {"a": 5.659, "c": 10.504}, "sites": [["La", "1a", 0, 0, 0], ["La", "2h", "1/3", "2/3", 0.3218], ["La", "2i", "2/3", "1/3", 0.2075], ["Al", "2g", 0, 0, 0.2956], ["Al", "3k", 0.8276, 0.1724, 0.5], ["Sn", "1c", "1/3", "2/3", 0]], "relaxed_in": "r²SCAN", "starting_structure": "a calculated one from the Alexandria database"}, "ground_state": {"method": "r²SCAN", "program": "dft", "energy_above_hull_meV_per_atom": 11, "magnetic_order": "none"}, "notes_on_the_results": {"notes": ["The free electrons' plasma energy is 2.10 eV (2.1 across c and 2.0 along c). The mean ε₁ first rises through zero at 0.52 eV, but with an ε₂ of 54 that is too damped to count as a plasmon. The lowest zero that is sharp, or has little loss, is the plasmon at 12.48 eV.", "The mean ε₂ of the transitions between bands is already over 1 at 0.3 eV, the lowest energy that is looked at, so no onset is given. A clear window, in which it stays under 1 just above the plasmon, is looked for only where the plasmon lies under 5 eV.", "The absorption of a small sphere of it in water has no strong, clear peak between 0.5 and 5 eV, but rises to 72 μm² per μm³ by 5 eV. The sphere's plasmon needs ε₁ near −3.5 and a small ε₂.", "From 0.34 eV to 0.75 eV, ε₁ is negative for one polarisation and positive for another, and that is the widest of several such stretches. But to count as hyperbolic it has to be larger in size than ε₂ in both, and no such range is 0.05 eV wide. Within that stretch it comes nearest at 0.54 eV, where ε is 6.3 + 50i across c and −7.5 + 53i along c."]}, "run_times": {"this_property": ["r²SCAN single point with independent-particle optics (11 atoms, 256 k-points, 140 empty bands): 62 min on 4 vCPUs (AMD EPYC)."]}}